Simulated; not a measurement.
{"formula": "MgZnSeS", "space_group": "R3m", "property": "point defect", "of": {"defect": "Cr on Mg's site"}, "method": {"name": "r²SCAN supercell at one k-point, searched from several starting structures in PBEsol, corrected for its size, and set against HSE06's band edges", "program": "VASP 6.6.1, with our DFT code for the band edges and the permittivity, and pydefect 0.10.1 for the correction", "known_error": "Twenty-nine levels of Ti to Cu, nearly all in tetrahedral semiconductors, were 0.2 eV from measured ones on average, but both in gaps of over 3.5 eV were 0.8 too high; formation energies were 0.5 eV off for Schottky and Frenkel pairs, nearly all in halides, and a like calculation of neutral oxygen vacancies was 0.8 eV off."}, "notes": ["Charges from +4 to −2 were calculated, in a supercell of 48 atoms whose images lie 10.6 Å apart. There, at one mean-value k-point, away from Γ, VASP relaxed 39 defect structures with PBEsol, and then, with r²SCAN, the best at each charge that the defect held. A relaxation stops, often at its first step in the second functional, once it is predicted to gain under 4 meV more in the first or 8 meV in the second, and that gain is counted. One that runs out of steps may have up to 50 meV left. The size correction (after Kumagai and Oba) uses a static permittivity of 7.6 to 7.9 by axis.", "Where Cr has a partly filled d or f shell, its levels are less sure, since r²SCAN misplaces such a shell.", "The remaining notes are on the crystal's structure and ground state.", "The gap in r²SCAN is typically 20 to 30% too narrow, by our tests."], "caution": "Some of these results are doubtful; see the notes after them.", "structure": {"cell": {"a": 4.011, "c": 19.619}, "sites": [["Mg", "3a", 0, 0, 0], ["Zn", "3a", 0, 0, 0.4923], ["Se", "3a", 0, 0, 0.8683], ["S", "3a", 0, 0, 0.3731]], "relaxed_in": "r²SCAN", "starting_structure": "a calculated one from the Alexandria database"}, "values": {"host_band_gap_eV": 3.02, "stable_charges": [1, 0, -1], "transition_levels": [{"charges": "+1/0", "above_valence_band_eV": 0.91, "below_conduction_band_eV": 2.11}, {"charges": "0/-1", "above_valence_band_eV": 2.33, "below_conduction_band_eV": 0.7}], "formation_energy_with_fermi_level_at_valence_band_top_eV": {"+2": -0.03, "+1": -0.11, "0": 0.8, "-1": 3.13}, "formation_energy_with_fermi_level_in_mid_gap_eV": 0.8, "growth_for_these_energies": {"favours_the_defect": "most", "chemical_potentials_from_elements_at_0_K_eV": {"Cr": 0.0, "Mg": -1.54}, "in_equilibrium_with": ["the phases into which the crystal would decompose, in its place", "elemental Cr", "solid MgS from the Materials Project", "solid ZnSe from the Materials Project", "solid ZnCr₂S₄ from the Materials Project", "solid ZnCr₂Se₄ from the Materials Project"]}, "unpaired_electrons": {"+1": 3, "0": 4, "-1": 5}, "capture_of_a_carrier": {"charge_before": 1, "captures": "electron", "zero_phonon_line_eV": 2.11, "relaxation_energy_eV": 0.45, "mean_phonon_energy_meV": 36, "huang_rhys_factor": 12.5, "classical_barrier_to_nonradiative_capture_eV": 1.55, "emission_peak_if_radiative_eV": 1.67, "emission_width_at_300_K_eV": 0.38}}, "ground_state": {"method": "r²SCAN", "program": "our DFT code", "energy_above_hull_meV_per_atom": 26, "magnetic_order": "none"}, "notes_on_the_results": {"notes": ["Aligned by the mean electrostatic potential, HSE06's valence-band top lies 0.36 eV below r²SCAN's, and its conduction-band bottom 0.13 eV above r²SCAN's, whose gap is 2.53 eV with the supercell's settings. Unless it is said below, a deep level stays put while those edges move, so its depth changes by that edge's shift.", "At a charge of +1, with three unpaired electrons and 91% of the atoms' spin on one Cr, it has 3 S at 2.34 Å and 1 Se at 2.48 Å, where Mg had 3 S at 2.44 Å and 1 Se at 2.58 Å. At a charge of 0, with four unpaired electrons and 96% of the atoms' spin on one Cr, it has 3 S at 2.43 to 2.46 Å and 1 Se at 2.52 Å, where Mg had 3 S at 2.44 Å and 1 Se at 2.58 Å. At a charge of −1, with five unpaired electrons and 96% of the atoms' spin on one Cr, it has 3 S at 2.47 Å and 1 Se at 2.61 Å, where Mg had 3 S at 2.44 Å and 1 Se at 2.58 Å.", "These energies put the crystal 26 meV per atom above its competing phases of other formulas, which is within the functional's error, so it is taken as level with them, which narrows the chemical potentials' range or fixes them.", "At a charge of +1 the defect can capture an electron from the conduction-band bottom, which frees 2.11 eV. The atoms then move, by 2.2 amu^½ Å in mass-weighted distance, and give 0.45 eV to phonons, so the emission peaks at 1.67 eV. Of that relaxation, 0.14 eV is the correction for the cell's size, mostly for the ions' polarisation beyond it. The motion and its forces are only those within the cell. By the forces that set off that motion, the phonons' mean energy is 36 meV, and so the Huang–Rhys factor is 12. That makes the band 0.30 eV wide at half its height in the cold, and 0.38 eV at 300 K. The two states' parabolas cross 1.6 eV up, which is the classical barrier to capture without light. Any error in HSE06's gap passes into these energies. Stiff modes rule the phonons' mean energy, so the Huang–Rhys factor is a lower bound. This isn't the light of a transition within Cr's own d or f shells, which wasn't calculated. In our tests in GaN, this method's emission peaks were 0.15 to 0.9 eV too low.", "With the Fermi level at the valence-band top, the formation energy is 2.87 eV at a charge of +4. By these runs that charge is never stable, and in a larger cell the defect may not keep it.", "With the Fermi level less than 0.11 eV above the valence-band top its energy is below zero, so it would form until it had pushed the Fermi level back.", "Only the nearest neighbours are listed, so longer bonds may be left out. HSE06 often makes so wide a gap too narrow, by a few tenths of an eV or, in the widest, by over 2 eV, so levels may lie further from one edge or both than is given, and one just inside the true gap may be missed. The edges' error also passes into the formation energies of charged states, and of those with a shallow or localised carrier."]}, "run_times": {"this_property": ["Our DFT code, r²SCAN single point (4 atoms, 108 k-points): 4 s on 4 vCPUs (AMD EPYC).", "Our DFT code, HSE06 single point (4 atoms, 108 k-points): 11 s on 16 vCPUs (AMD EPYC).", "Our DFT code, r²SCAN single point with band energies (4 atoms, 196 k-points, bands at 4 k-points): 5 s on 4 vCPUs (AMD EPYC).", "Our DFT code, r²SCAN DFPT Γ-point phonons, permittivity and Born charges with their ground state (4 atoms, 196 k-points, further k-points of its own for the field's response): 27 s on 4 vCPUs (AMD EPYC).", "pydefect, finite-size charge corrections, 40 runs: 1 to 4 s each on 4 vCPUs, summing to 94 s.", "Its runs, timed or not, include those on the perfect crystal, and any on an element, but not those behind its hull of competing phases."]}}